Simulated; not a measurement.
{"formula": "Ir0.75Pd0.25Ge", "space_group": "Pnma", "property": "random alloy", "of": {"alloy": "Ir1-xPdxGe", "x": 0.25}, "method": {"name": "r²SCAN on a special quasirandom cell of 64 atoms, at 0 K and without the entropy of mixing", "program": "The DFT code, and icet 4.0 for the arrangement", "known_error": "We have no test on such alloys, and in our tests on eight alloys of two metals, the mixing energy missed the measured or fitted one by 17 meV per atom on average, and by 48 in Cu–Au."}, "notes": ["Neither end member was found to have moments, and the cell was calculated without spin.", "The formation energy is relative to fcc Ir, fcc Pd (ferromagnetic in r²SCAN, unlike the real metal; the moments lower that metal by about 10 meV per Pd atom) and diamond Ge."], "values": {"mixing_energy_meV_per_atom": -34.0, "interaction_parameter_eV_per_shared_site": -0.363, "formation_energy_eV_per_atom": -0.39, "density_g_per_cm3": 12.89, "volume_Å3_per_atom": 15.68, "volume_above_vegards_law_percent": -0.5}, "structure": {"cell": {"a": 5.596, "b": 3.552, "c": 6.312}, "sites": [[{"Ir": 0.75, "Pd": 0.25}, "4c", 0.0007, 0.25, 0.204], ["Ge", "4c", 0.1906, 0.25, 0.577]], "relaxed_in": "r²SCAN", "starting_structure": "one between the relaxed IrGe and PdGe, both begun in the structure of IrGe, which is a measured one from the Crystallography Open Database"}, "ground_state": {"method": "r²SCAN", "program": "dft", "energy_above_hull_meV_per_atom": 0}, "notes_on_the_results": {"notes": ["Among measured and predicted phases the hull is of Ir3PdGe4 (Pm), and lies 33 meV per atom below the end members in this structure, from which the mixing energy is taken. The alloy lies below that hull.", "The mixing energy takes the end members on the cell's own k-points, and would be −33.3 meV per atom with them on their usual meshes. In our tests on small cells of metals, the k-points left errors of up to 4 meV per atom in the mixing energy.", "The structure is the supercell's average, in IrGe's symmetry, and the atoms lie up to 0.11 Å from its sites. A learned potential took the relaxation's first steps, and DFT finished it.", "Another structure of this formula, one from OQMD in space group Pm, lies 1 meV per atom above the crystal, which counts as a tie, and has nearly the same volume."]}, "run_times": {"this_property": ["r²SCAN single point, 5 runs (8 atoms): from 8 s (240 k-points, spin-polarised, light settings) to 22 s (72 k-points, spin-polarised) on 4 vCPUs, summing to 77 s.", "r²SCAN relaxation (8 atoms, 320 k-points, 6 steps): 6 s on 16 vCPUs (AMD EPYC).", "r²SCAN relaxation (8 atoms, 672 k-points, 6 steps): 67 s on 4 vCPUs (Intel Xeon Platinum 8259CL).", "r²SCAN single point with band energies (8 atoms, 360 k-points, bands at 305 k-points): 22 s on 4 vCPUs (Intel Xeon Platinum 8488C).", "r²SCAN single point with density of states (8 atoms, 192 k-points, 1,536-point k-mesh for the density of states): 12 s on 4 vCPUs (Intel Xeon 6975P-C).", "r²SCAN+SOC single point with density of states (8 atoms, 192 k-points, 1,536-point k-mesh for the density of states): 97 s on 4 vCPUs (Intel Xeon Platinum 8488C).", "The learned potential PET-MAD, first guess at the structure, which DFT may not use (8 atoms): 13 s on 4 vCPUs (AMD EPYC).", "r²SCAN single point, 7 runs (8 atoms): from 11 s (240 k-points, light settings) to 49 s (1,000 k-points) on 4 vCPUs, summing to 2.7 min.", "r²SCAN single point (64 atoms, 5×5×5 k-mesh): 12 min on 16 vCPUs (Intel Xeon).", "r²SCAN relaxation, 3 runs (5 steps): from 11 s (8 atoms, 320 k-points) to 3.3 min (64 atoms, 48 k-points) on 16 vCPUs, summing to 3.8 min.", "r²SCAN single point with band energies (8 atoms, 320 k-points, bands at 292 k-points): 11 s on 16 vCPUs (Intel Xeon).", "The learned potential PET-MAD, relaxations of the shaken end members, with the choice of their supercell (64 atoms): 44 s on 4 vCPUs (AMD EPYC).", "icet and the learned potential PET-MAD, search for a special quasirandom structure, and its relaxation to start DFT from (64 atoms): 39 s on 4 vCPUs (Intel Xeon).", "Together these used 5.0 vCPU-hours.", "Of these, the runs added for a random alloy's supercell (methods run: r²SCAN, a learned potential) used 4.9 vCPU-hours.", "A calculation may also rest on runs that weren't added for it.", "Its runs, timed or not, include those on its pure end members."]}}